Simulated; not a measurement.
{"formula": "Zr3Ni3Ga8", "space_group": "C2/m", "property": "plasma frequency and Fermi velocity", "method": {"name": "r²SCAN", "program": "The DFT code and BoltzTraP2 26.3.1", "known_error": "In our tests on 28 metals, its plasma frequencies missed the measured ones by 13% in the median and were mostly too high, most of all in the magnets Fe and FeSn, at 1.7 and 2.6 times the measured."}, "notes": ["BoltzTraP2 interpolated the bands from 2017 irreducible k-points. The sums over the Fermi surface are at 300 K, without spin–orbit coupling. The plasma frequency is Drude's, unscreened. All electrons are taken to have one mean free path λ, which isn't calculated. Correlations that make electrons heavier are left out."], "structure": {"cell": {"a": 14.861, "b": 4.048, "c": 9.016, "beta": 126.9}, "sites": [["Zr", "2a", 0, 0, 0], ["Zr", "4i", 0.2941, 0, 0.3065], ["Ni", "2c", 0, 0, 0.5], ["Ni", "4i", 0.3498, 0, 0.7035], ["Ga", "4i", 0.1417, 0, 0.8501], ["Ga", "4i", 0.15, 0, 0.4303], ["Ga", "4i", 0.3499, 0, 0.9601], ["Ga", "4i", 0.5004, 0, 0.325]], "relaxed_in": "r²SCAN", "starting_structure": "a calculated one from the Alexandria database"}, "values": {"plasma_frequency_eV": 2.7, "rms_fermi_velocity_1e5_m_per_s": 2.62, "resistivity_times_mean_free_path_1e-16_ohm_m2": 20.4, "lowest_plasma_frequency_eV": 2.2, "highest_plasma_frequency_eV": 2.98, "resistivity_times_mean_free_path_along_best_axis_1e-16_ohm_m2": 17.7, "resistivity_times_mean_free_path_along_worst_axis_1e-16_ohm_m2": 28.1}, "ground_state": {"method": "r²SCAN", "program": "dft", "energy_above_hull_meV_per_atom": 93, "magnetic_order": "none"}, "notes_on_the_results": {"notes": ["The plasma frequency is 2.98 eV along b, 2.84 at 13° from c and 2.20 at 13° from the normal to the bc plane, with a root mean square of 2.70. On their own k-mesh, these sums have 0.63 states per eV and atom at the Fermi level.", "The resistivity times λ is 17.7 × 10⁻¹⁶ Ω m² at 10° from c, 18.2 along b and 28.1 at 10° from the normal to the bc plane, with a harmonic mean of 20.4."]}, "run_times": {"this_property": ["r²SCAN single point with band energies, 8 runs (14 atoms, 240 k-points): from 19 s (bands at 104 k-points) to 58 s (bands at 1,009 k-points) on 16 vCPUs, summing to 4.8 min.", "BoltzTraP2, band interpolation and Boltzmann transport, 4 runs (14 atoms, 6 bands): from 2 s (104 irreducible k-points) to 24 s (2,017 irreducible k-points) on 4 vCPUs (AMD EPYC), summing to 35 s.", "Together these used 79 vCPU-minutes."]}}